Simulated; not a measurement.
{"formula": "Fe3IrSi4", "space_group": "R3", "property": "Mössbauer parameters", "of": {"nucleus": "193Ir"}, "method": {"name": "r²SCAN", "program": "dft", "known_error": "These runs use the DFT code's usual PAW data, as the ground state did."}, "notes": ["The hyperfine field rests on the calculated magnetic order, leaves out its orbital and dipolar parts, which can be as large, and isn't given as a value. It has hardly been tested at this nucleus, and may be several times off.", "Spin–orbit coupling is left out, which can move the gradients at and beside Ir. In our tests it moved some heavy elements' by next to nothing, and Bi's in Bi₂Se₃ by over half.", "The gradients are those of the magnetic state, whose order, uneven filling of the orbitals or slight distortion can give a site a gradient or an asymmetry that the structure's symmetry forbids.", "The remaining notes are on the crystal's structure and ground state.", "r²SCAN puts the magnetic metals Cr, Fe and Co too low in energy beside many of their compounds, so one that has been made can seem unstable, most of all where that element is among its competing phases.", "r²SCAN can give a metal moments that are too large, or that the real one lacks, and can choose the wrong order."], "caution": "The crystal's structure or ground state is in some doubt; see the notes after the results.", "structure": {"cell": {"a": 6.402, "c": 7.904}, "sites": [["Fe", "9b", 0.0174, 0.254, 0], ["Ir", "3a", 0, 0, 0.5156], ["Si", "3a", 0, 0, 0.2143], ["Si", "9b", 0.1056, 0.7024, 0.4375]], "relaxed_in": "r²SCAN", "starting_structure": "a calculated one from the Materials Project"}, "values": {"sites": {"Ir": {"isomer_shift_mm_per_s": -0.13, "quadrupole_splitting_mm_per_s": 1.25, "Vzz_1e21_V_per_m2": 8.07, "asymmetry": 0.11, "Vzz_axis": "towards a neighbouring Si", "contact_hyperfine_field_T": null}}}, "ground_state": {"method": "r²SCAN", "program": "dft", "energy_above_hull_meV_per_atom": 35, "magnetic_order": "antiferromagnetic", "kind_of_order_is_decided_in_this_method": false}, "notes_on_the_results": {"notes": ["The parameters are for atoms at rest. Velocities are for the γ ray of 73 keV. The splitting has the sign of eQVzz, for the ground level's tabulated quadrupole moment Q of +751 mb (Stone, IAEA, INDC(NDS)-0833, 2021).", "At Ir the calculation gives a contact hyperfine field of size 0.7 T.", "By Löwdin's projections in the DFT code, Ir's d orbitals hold 8.11 electrons, and dxy + dx²−y² − (dxz + dyz)/2 − dz² is +0.12, with z along the axis of Vzz. These counts move charge from anions to cations, so they compare only between sites with like neighbours, and to about 0.03 electron. A positive imbalance makes Vzz more positive, but uneven p orbitals, which aren't counted, often outweigh it.", "The isomer shift is against Ir metal, from the density at the nucleus by a straight line that is fitted to the measured shifts of 7 sites. So few sites make the known error itself unsure, and five of them are complex ions, which we calculated in salts of our own choice.", "The remaining notes are on the crystal's structure and ground state.", "The magnetic order is undecided, since the lowest states are too close to rank with confidence.", "In its magnetic order, a distortion strains the crystal by up to 1.1% and shifts atoms by up to 0.04 Å, which is averaged out in the structure that is given."]}, "run_times": {"this_property": ["r²SCAN single point with electric field gradients (16 atoms, 960 k-points, spin-polarised): 3.5 min on 16 vCPUs (Intel Xeon).", "r²SCAN single point with electric field gradients on a coarser k-mesh as a check (16 atoms, 448 k-points, spin-polarised): 79 s on 16 vCPUs (Intel Xeon).", "r²SCAN single point (16 atoms, 448 k-points, spin-polarised): 2.1 min on 16 vCPUs (AMD EPYC).", "Together these used 1.8 vCPU-hours."]}}